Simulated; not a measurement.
{"formula": "C7H5O2Cl", "space_group": "P-1", "property": "spin–orbit splittings at the band edges", "method": {"name": "r²SCAN with spin–orbit coupling", "program": "dft", "known_error": "In our tests on 11 semiconductors with no atom heavier than tellurium, r²SCAN's split-off energies were typically 5% under the measured ones (in Carrier and Wei, arXiv:cond-mat/0403409), while its gaps are usually too narrow, and its spin splittings have had only one test against measurement (Sakano et al., arXiv:1205.3005)."}, "notes": ["The bands, and so the gap, were made self-consistent with spin–orbit coupling, with no atom moved.", "The crystal has an inversion, which with time reversal keeps every level twofold, so no band's spins are split.", "Coordinates of k are in the reciprocal axes of the conventional cell.", "The remaining notes are on the crystal's structure and ground state.", "In a crystal of molecules, the gap in r²SCAN+rVV10 was typically 35 to 45% narrower than by G₀W₀ in our tests."], "structure": {"cell": {"a": 3.7, "b": 5.996, "c": 14.122, "alpha": 91.7, "beta": 94.12, "gamma": 93.64}, "sites": [["C", "2i", 0.1022, 0.1782, 0.2427], ["C", "2i", 0.1671, 0.0363, 0.1675], ["C", "2i", 0.1901, 0.1129, 0.3345], ["C", "2i", 0.3204, 0.8331, 0.1842], ["C", "2i", 0.3399, 0.9102, 0.3531], ["C", "2i", 0.3982, 0.6846, 0.1044], ["C", "2i", 0.4065, 0.7709, 0.2772], ["H", "2i", 0.0189, 0.6648, 0.77], ["H", "2i", 0.1006, 0.0836, 0.0953], ["H", "2i", 0.3465, 0.6387, 0.9687], ["H", "2i", 0.4047, 0.8635, 0.4254], ["H", "2i", 0.4726, 0.3865, 0.7101], ["O", "2i", 0.2756, 0.7462, 0.0202], ["O", "2i", 0.432, 0.4847, 0.8836], ["Cl", "2i", 0.1067, 0.2892, 0.4291]], "relaxed_in": "r²SCAN+rVV10", "starting_structure": "a measured one from the Crystallography Open Database"}, "values": {"r²SCAN_gap_without_the_coupling_eV": 3.47, "r²SCAN_gap_with_the_coupling_eV": 3.47, "valence_top_at": "near k = (0, 0.47, −0.28)", "conduction_bottom_at": "zone-boundary point k = (0, 0.5, 0)", "valence_spin_splitting_meV": 0, "valence_spin_splitting_coefficient_α_eV_Å": 0, "conduction_spin_splitting_meV": 0, "conduction_spin_splitting_coefficient_α_eV_Å": 0}, "ground_state": {"method": "r²SCAN+rVV10", "program": "dft", "energy_above_hull_meV_per_atom": 208, "magnetic_order": "none"}, "notes_on_the_results": {"notes": ["Without the coupling, neither edge is a threefold level that lies clear of the other bands, so no split-off energy is given.", "The remaining notes are on the crystal's structure and ground state.", "Its volume ends 6% smaller than in the measured structure from which it began. The calculation leaves out thermal and zero-point expansion."]}, "run_times": {"this_property": ["r²SCAN single point (30 atoms, 30 k-points): 14 s on 4 vCPUs (Intel Xeon).", "r²SCAN single point (30 atoms, 128 k-points): 7 s on 16 vCPUs (AMD EPYC).", "r²SCAN single point with band energies, 2 runs (30 atoms, 30 k-points): 13 s (bands at 46 k-points) and 22 s (bands at 121 k-points) on 16 vCPUs (Intel Xeon).", "r²SCAN+SOC single point with band energies (30 atoms, 30 k-points, with a search for the band edges over many further k-points): 33 s on 16 vCPUs (Intel Xeon).", "Together these used 21 vCPU-minutes."]}}